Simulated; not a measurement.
{"fragment": "Ti(N(CH3)2)2(NH2)Cl2", "formula": "TiC4H14N3Cl2", "face": "TiN(100)", "about": "Part of a network of reactions for the thermal atomic layer deposition of TiN on itself. The slab was cut from the crystal at rev-vdW-DF2's lattice (a = 4.230 Å), and is 6.4 Å thick, with its lowest 50% of atoms held and N and Ti outermost. In rev-vdW-DF2 it had the lowest surface energy of 6 endings with the film's own formula, of 6 low-index faces that aren't polar, each in its smallest cell. In rev-vdW-DF2's tests of this slab with Cl, CO and an adatom, a finer k-mesh than the energies' moved an energy of adsorption by up to 0.03 eV (1.4%), a wider cell (where the site was the same) by 0.010 eV (0.5%), and more held layers by 0.12 eV (6.2%), where the percentages are of those energies' mean size. Its low work function can bring the program's warning of density in the vacuum, but 7.5 Å more vacuum moved the energies of NH₃, NH₂ and Br by under 0.001 eV (0.1% of their binding). Vibrations are taken on a rigid slab, so by the reduced mass the stretch of a bond to one of its N, other than H's, can be a quarter or more too low.", "method": "Plane-wave PAW DFT. rev-vdW-DF2 made the structures and vibrations, from starts that learned potentials proposed, and r²SCAN+rVV10, optB88-vdW and RPBE are single points on those structures. optB88-vdW is close kin to rev-vdW-DF2, so their agreement shows little, and RPBE has no dispersion, so it binds large fragments too weakly. A star marks what is adsorbed. Each fragment is alone in its cell on a clean face, where a film that grows is crowded and rough. Energies are electronic, with no zero-point energy unless they say so. The slab is Ti60N60, with its lowest 60 atoms held, in a cell of 1.34 nm² by 25 Å, with a dipole correction. Its k-mesh is 2×2 shifted for structures and 2×2 shifted for energies, which are extrapolated from a Gaussian smearing of 0.2 eV. Each energy had a search for lower electronic states. rev-vdW-DF2's also tested for a magnet, and the other methods have spin only where it found one. Free molecules and solids were relaxed in rev-vdW-DF2 too, in cells and meshes of their own, and each method has one cutoff for them and the slab. Atoms count as bonded within 1.22 times the sum of their covalent radii plus 0.1 Å, and hollows of different stacking aren't told apart. Wavenumbers are with the slab held still, so by the reduced mass the stretch of a bond to one of its atoms is too low, by up to about half where that atom is much the lighter.", "search": "The learned potential PET-MAD relaxed 112 starts, which were made by docking it at random sites. It then tried 96 changes to the lowest. Another learned potential relaxed 144 more starts. DFT relaxed 2 of the proposed structures.", "known_errors": ["Against 9 binding energies of H, O and small molecules on Ru, Rh and Ir, derived from measurements, the mean absolute error was 0.33 eV (29% of the mean size) in rev-vdW-DF2, 0.49 (43%) in r²SCAN+rVV10, 0.33 (29%) in optB88-vdW and 0.29 (25%) in RPBE. In rev-vdW-DF2, all of them were too strong. RPBE's error is mostly that of NH₃ and two alkanes, which it binds too weakly or not at all. In rev-vdW-DF2, 7 differences between them of over 0.2 eV (0.61 on average) were 25% off, and 100% had the right sign. So rev-vdW-DF2 missed our pass mark (0.2 eV and 25%, with differences under 50% off and 85% right in sign). Trends between faces are barely tested. No measured case had a halogen, a precursor or a large ligand, or was on Mo or a compound.", "In all 26 whole reactions that were checked against tabulated enthalpies (of metal halides, carbonyls and RuO₄), all four methods put the way from the gaseous precursor to the film too far uphill, by a mean 1.6 to 1.9 eV a molecule (47% to 57% of the mean size). Their spread doesn't show this error, and how it's shared among the steps is unknown.", "A random 75 early fragments were searched again, about three times as hard and from another seed. In rev-vdW-DF2 that found a state over 0.1 eV lower (3% of a mean formation energy) in 6 of them, by at most 0.8 eV. The larger ones among them had had about 50 to 65 starts on PET-MAD, where later ones have 112."], "first_starts_that_became_something_else_on_PET-MAD": {"Ti(N(CH3)2)2(NH2)Cl* + Cl*": 7, "Ti(N(CH3)2)(NH2)Cl2* + N(CH3)2*": 2, "Ti(N(CH3)2)2Cl2* + NH2*": 1}, "formation_energy_eV": {"reaction": "Ti(solid) + 4 CH4(g) + 3 NH3(g) + 2 HCl(g) → Ti(N(CH3)2)2(NH2)Cl2* + 6.5 H2(g)", "rev-vdW-DF2": -4.02, "r²SCAN+rVV10": -4.49, "optB88-vdW": -4.66, "RPBE": 0.07, "range": "4.73 eV, 143% of their mean size (0.64 eV without RPBE)", "signs": "differ, but only by RPBE's"}, "in_rev-vdW-DF2": {"bonded": "Ti to 1 N and 4 Ti; N to 1 Ti (×3); Cl to 1 Ti", "bonds_to_the_slab_Å": {"Ti1–N(s)": [2.07], "Ti1–Ti(s)": [3.03, 3.04, 3.04, 3.12], "N6–Ti(s)": [2.16], "N15–Ti(s)": [2.16], "Cl20–Ti(s)": [2.46], "N22–Ti(s)": [2.11]}, "own_bonds_Å": {"Ti1–N6": 2.22, "C2–N6": 1.47, "N6–C7": 1.47, "Ti1–N15": 2.22, "C11–N15": 1.47, "N15–C16": 1.47, "Ti1–Cl20": 2.46, "Ti1–Cl21": 2.36, "Ti1–N22": 2.08}, "bader_charge_e": -1.07, "bader_charges_e": {"Ti1": 1.9, "C2": 0.29, "N6": -1.14, "C7": 0.3, "C11": 0.29, "N15": -1.14, "C16": 0.3, "Cl20": -0.66, "Cl21": -0.65, "N22": -1.23}, "work_function_eV": {"clean": 3.18, "with_it": 4.3}, "d_band_centre_of_the_bonded_atoms_when_clean_eV": 0.79, "largest_move_of_a_slab_atom_Å": 0.2, "wavenumbers_cm-1": "77 81 82 102 120 154 161 165 181 187 191 199 217 220 251 264 268 268 290 301 309 321 344 357 408 440 457 477 481 516 525 579 702 902 908 1004 1007 1057 1058 1078 1085 1106 1108 1189 1189 1357 1358 1387 1388 1427 1427 1432 1434 1444 1445 1448 1469 1521 2817 2819 2827 2828 2915 2916 2922 2923 3011 3012 3061 3061 3389 3452", "poses_and_their_eV_above_it_on_the_structures_mesh": [["Ti to 1 N and 4 Ti; N to 1 Ti (×3); Cl to 1 Ti", 0.0], ["Ti to 1 N and 4 Ti; N to 1 Ti (×2); Cl to 1 Ti (×2)", 0.34]], "structure_Å": "Ti1 0.00 0.00 2.18; C2 2.48 1.87 2.82; H3 3.00 2.84 2.65; H4 2.40 1.74 3.92; H5 3.09 1.05 2.43; N6 1.15 1.90 2.20; C7 0.49 3.07 2.80; H8 1.12 3.97 2.67; H9 -0.48 3.28 2.33; H10 0.34 2.92 3.89; C11 -0.47 -3.07 2.82; H12 0.54 -3.22 2.43; H13 -0.39 -2.93 3.92; H14 -1.08 -3.99 2.65; N15 -1.13 -1.91 2.20; C16 -2.48 -1.88 2.80; H17 -2.42 -1.69 3.89; H18 -3.12 -1.13 2.33; H19 -2.97 -2.87 2.67; Cl20 2.10 -1.26 2.44; Cl21 -0.14 0.08 4.54; N22 -1.79 1.07 2.13; H23 -2.52 0.56 2.63; H24 -1.69 1.95 2.64; Ti(s) -1.83 1.10 0.02; Ti(s) 1.14 1.83 0.04; Ti(s) -1.07 -1.86 0.04; Ti(s) 1.89 -1.14 -0.02; N(s) 0.04 -0.02 0.12"}, "run_times": ["a search for a fragment's poses with the learned potential PET-MAD (144 atoms): 1,087 s on 16 vCPUs (AMD EPYC).", "relaxations with a learned potential, and not DFT (144 atoms): 36 s on one shared H100.", "rev-vdW-DF2 relaxation of a slab, 3 runs (120 to 144 atoms): 53 to 377 s each on 16 vCPUs (AMD EPYC, Intel Xeon).", "rev-vdW-DF2 single point on a slab, with a search for lower electronic states, 3 runs (120 to 144 atoms): 85 to 1,059 s each on 16 vCPUs (AMD EPYC, Intel Xeon).", "r²SCAN+rVV10 single point on a slab, with a search for lower electronic states, 2 runs (120 to 144 atoms): 170 to 297 s each on 16 vCPUs (AMD EPYC, Intel Xeon).", "optB88-vdW single point on a slab, with a search for lower electronic states, 2 runs (120 to 144 atoms): 63 to 263 s each on 16 vCPUs (AMD EPYC, Intel Xeon).", "RPBE single point on a slab, with a search for lower electronic states, 2 runs (120 to 144 atoms): 45 to 48 s each on 16 vCPUs (AMD EPYC, Intel Xeon).", "rev-vdW-DF2 force constants of an adsorbate by finite differences in the DFT code, 4 runs (144 atoms): 1,181 to 2,034 s each on 16 vCPUs (AMD EPYC, Intel Xeon)."]}